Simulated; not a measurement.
{"formula": "ZnAlAsS", "space_group": "R3m", "property": "point defect", "of": {"defect": "Mg on Al's site"}, "method": {"name": "r²SCAN supercell at one k-point, searched from several starting structures in PBEsol, corrected for its size, and set against HSE06's band edges", "program": "VASP 6.6.1, with our DFT code for the band edges and the permittivity, and pydefect 0.10.1 for the correction", "known_error": "Twenty-four acceptors' levels were 0.26 eV from measured ones on average, and mostly too deep; formation energies were 0.5 eV off for Schottky and Frenkel pairs, nearly all in halides, and a like calculation of neutral oxygen vacancies was 0.8 eV off."}, "notes": ["Charges from +1 to −1 were calculated, in a supercell of 48 atoms whose images lie 10.4 Å apart. There, at one mean-value k-point, away from Γ, VASP relaxed eight defect structures with PBEsol, and then, with r²SCAN, the best at each charge that the defect held. A relaxation stops, often at its first step in the second functional, once it is predicted to gain under 4 meV more in the first or 8 meV in the second, and that gain is counted. One that runs out of steps may have up to 50 meV left. The size correction (after Kumagai and Oba) uses a static permittivity of 9.5 to 9.9 by axis.", "The remaining notes are on the crystal's structure and ground state.", "The gap in r²SCAN is typically 20 to 30% too narrow, by our tests."], "caution": "Some of these results are doubtful; see the notes after them.", "structure": {"cell": {"a": 3.932, "c": 19.068}, "sites": [["Zn", "3a", 0, 0, 0], ["Al", "3a", 0, 0, 0.4972], ["As", "3a", 0, 0, 0.8733], ["S", "3a", 0, 0, 0.3762]], "relaxed_in": "r²SCAN", "starting_structure": "a calculated one from the Alexandria database"}, "values": {"host_band_gap_eV": 2.27, "stable_charges": [0, -1], "transition_levels": [{"charges": "0/-1", "above_valence_band_eV": 0.17, "below_conduction_band_eV": 2.1, "kind": "probably a shallow acceptor"}], "formation_energy_with_fermi_level_at_valence_band_top_eV": {"0": 2.06, "-1": 2.23}, "formation_energy_with_fermi_level_in_mid_gap_eV": 1.09, "growth_for_these_energies": {"favours_the_defect": "most", "chemical_potentials_from_elements_at_0_K_eV": {"Mg": -1.61, "Al": -1.02}, "in_equilibrium_with": ["solid AlAs from the Materials Project", "solid ZnS from the Materials Project", "solid Zn₃As₂ from the Materials Project", "solid ZnAs₂ from the Materials Project", "solid MgS from the Materials Project"]}, "unpaired_electrons": {"0": 1, "-1": 0}}, "ground_state": {"method": "r²SCAN", "program": "our DFT code", "energy_above_hull_meV_per_atom": 3, "magnetic_order": "none"}, "notes_on_the_results": {"notes": ["Aligned by the mean electrostatic potential, HSE06's valence-band top lies 0.27 eV below r²SCAN's, and its conduction-band bottom 0.19 eV above r²SCAN's, whose gap is 1.81 eV with the supercell's settings. Unless it is said below, a deep level stays put while those edges move, so its depth changes by that edge's shift.", "At a charge of 0 the hole has a wide orbital made of the band's own states, so that hole's energy is counted from the valence-band top, and moves with it from r²SCAN to HSE06.", "At a charge of −1, it has 1 S at 2.39 Å and 3 As at 2.50 Å, where Al had 1 S at 2.31 Å and 3 As at 2.41 Å. At a charge of 0, with one unpaired electron and 30% of the atoms' spin on one As, it has 1 S at 2.38 Å and 3 As at 2.50 to 2.58 Å, where Al had 1 S at 2.31 Å and 3 As at 2.41 Å.", "These energies put the crystal 3 meV per atom above its competing phases of other formulas, which is within the functional's error, so it is taken as level with them, which narrows the chemical potentials' range or fixes them.", "The following capture's numbers are only for information, and aren't settled, since a carrier has a wide orbital, which so small a cell confines. At a charge of 0 the defect can capture an electron from the conduction-band bottom, which frees 2.10 eV. The atoms then move, by 1.4 amu^½ Å in mass-weighted distance, and give 0.18 eV to phonons, so the emission peaks at 1.93 eV. Of that relaxation, 0.06 eV is the correction for the cell's size, mostly for the ions' polarisation beyond it. The motion and its forces are only those within the cell. By the forces that set off that motion, the phonons' mean energy is 38 meV, and so the Huang–Rhys factor is 4.7. That makes the band 0.19 eV wide at half its height in the cold, and 0.24 eV at 300 K. The two states' parabolas cross 5.3 eV up, which is the classical barrier to capture without light. Any error in HSE06's gap passes into these energies.", "With the Fermi level less than 0.04 eV below the conduction-band bottom its energy is below zero, so it would form until it had pushed the Fermi level back.", "The level (0/−1) is probably shallow, since nearly all of its depth is the correction for the cell's size. Only the nearest neighbours are listed, so longer bonds may be left out."]}, "run_times": {"this_property": ["Our DFT code, r²SCAN single point (4 atoms, 108 k-points): 5 s on 4 vCPUs (AMD EPYC).", "Our DFT code, HSE06 single point (4 atoms, 108 k-points): 8 s on 16 vCPUs (AMD EPYC).", "Our DFT code, r²SCAN single point with band energies (4 atoms, 256 k-points, bands at 4 k-points): 6 s on 4 vCPUs (AMD EPYC).", "Our DFT code, r²SCAN DFPT Γ-point phonons, permittivity and Born charges with their ground state (4 atoms, 196 k-points, further k-points of its own for the field's response): 27 s on 4 vCPUs (AMD EPYC).", "pydefect, finite-size charge corrections, 9 runs: 2 to 3 s each on 4 vCPUs (AMD EPYC), summing to 20 s.", "Its runs, timed or not, include those on the perfect crystal, and any on an element, but not those behind its hull of competing phases."]}}